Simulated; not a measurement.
{"material": "amorphous Ge₂₂As₂₀Se₂₉Te₂₉", "family": "selector and phase-change alloys", "design": {"base": "Ge", "second": "Se", "second_percent": 29, "third": "Te", "third_percent": 29, "fourth": "As", "fourth_percent": 20}, "nominal_atomic_percent": {"As": 20.0, "Ge": 22.0, "Se": 29.0, "Te": 29.0}, "method": "One cell of this glass, which learned potentials quenched from the melt and DFT then relaxed. One cell's values scatter about the glass's. The melts were cooled under a load, which was chosen to bring six trial glasses near their measured densities. So fast a quench leaves more disorder than a real glass has, and the composition may really crystallise or unmix. VASP then calculated the cells in r²SCAN+rVV10 at one k-point, without spin. A cell counts as relaxed if no force is over 0.15 eV/Å. A learned potential proposes how the ions follow a strain or a field, and directions in which it slides are pinned. That can leave one cell's modulus a fifth too high. The moduli are Voigt's averages, an upper bound. Neighbours are counted within 0.4 Å of the sum of their covalent radii but not across four-membered rings, and their means are over the atoms. The mean bond length averages each kind of bond's median. The formation energy is from the elements' crystals and molecules, whose runs had their own cutoff and k-meshes, with no correction. The electrons' responses are plain r²SCAN's. The spectrum is of independent electrons on a finer mesh, with the empty bands raised by HSE06's shift. Tauc's line is fitted where α is 100,000 to 400,000 per cm. The index is at 1550 nm, from that spectrum alone. The index leaves out the defects' absorption, below the Tauc gap or under 0.25 eV in r²SCAN. A nearly gapless cell's index can be a fifth from the others'.", "check_against_measurements": {"summary": "Against measurements on chalcogenide films and glasses, this method's mean error, and its root-mean-square error in a change, were: density 3% low and 4% (32 cases, and 1 with no value); Young's modulus 14% low and 20% (32 cases); index 7% high and 11% (18 cases); dielectric constant κ 4% high and 24% (8 cases, and 2 with no value); Tauc gap 22% low and 29% (27 cases). Over amorphous materials of all sorts, they were 1% high and 2% for 50 bond lengths, and 1% high and 13% for 53 coordination numbers. Between like materials the Tauc gap did no better than predicting no change. There were too few cases to judge dielectric constant κ. No formation energy or thermal conductivity was compared.", "properties": {"density": {"bar": "met", "least_change_taken_as_resolved": "10%"}, "Young's modulus": {"bar": "missed, with an error in a change of 20%, against a bar of 13% and 44% for predicting no change", "least_change_taken_as_resolved": "22%"}, "refractive index": {"bar": "missed, with an error in a change of 11%, against a bar of 3.5% and 22% for predicting no change", "least_change_taken_as_resolved": "13%"}, "mean bond length": {"bar": "missed, with an error in a change of 2.7% among films, against a bar of 2% and 22% for predicting no change", "least_change_taken_as_resolved": "4%"}, "mean coordination number": {"bar": "missed, with an error in a change of 13% (15% among films), against a bar of 10% and 69% for predicting no change", "least_change_taken_as_resolved": "17%"}}, "failed": {"Tauc gap, between like materials": "an error in a change of 29%, against a bar of 9% and 24% for predicting no change"}}, "atoms_in_the_cell": {"As": 20, "Ge": 22, "Se": 29, "Te": 29}, "density_g_per_cm3": 4.894, "youngs_modulus_gpa": 19.688, "mean_coordination": 2.64, "mean_bond_length_angstrom": 2.527, "formation_energy_ev_per_atom": -0.027, "bulk_modulus_gpa": 16.359, "shear_modulus_gpa": 7.576, "failures": [], "structure_from_the_learned_potential": {"cubic_cell_side_angstrom": 14.547, "positions_angstrom": {"As": [[9.365, 7.438, 14.399], [9.482, 2.155, 0.793], [0.554, 9.274, 11.215], [10.117, 6.993, 10.783], [6.725, 9.939, 13.232], [2.52, 14.227, 8.856], [11.082, 1.255, 2.444], [1.773, 6.231, 5.382], [10.142, 9.048, 6.722], [12.544, 7.169, 11.287], [8.294, 0.878, 10.152], [8.973, 8.113, 2.201], [0.557, 7.66, 3.77], [2.175, 10.36, 4.46], [10.572, 5.983, 8.566], [11.238, 7.433, 2.938], [14.182, 11.985, 13.443], [3.998, 6.094, 4.229], [13.628, 12.556, 5.757], [4.884, 6.138, 8.34]], "Ge": [[3.203, 2.694, 5.731], [13.732, 3.074, 12.969], [7.536, 11.373, 2.357], [2.909, 13.834, 4.477], [3.748, 13.452, 13.589], [1.049, 8.789, 13.618], [6.556, 5.817, 11.177], [3.446, 6.957, 11.69], [7.082, 1.239, 12.273], [0.531, 11.48, 7.422], [8.96, 11.039, 5.815], [12.569, 0.71, 0.514], [10.196, 9.362, 10.181], [10.757, 2.501, 7.449], [7.575, 11.994, 9.546], [13.86, 7.26, 0.265], [14.335, 2.197, 7.425], [1.542, 12.698, 10.507], [6.305, 0.178, 1.456], [9.532, 14.32, 6.273], [9.118, 9.862, 13.912], [4.721, 14.313, 9.909]], "Se": [[3.258, 7.912, 13.873], [7.539, 9.938, 4.277], [13.792, 1.537, 9.654], [7.261, 13.563, 3.3], [5.029, 7.964, 10.205], [12.199, 8.762, 1.146], [0.233, 9.108, 7.608], [11.247, 0.212, 7.918], [4.862, 4.405, 5.749], [9.631, 11.302, 1.224], [6.38, 0.941, 8.674], [9.197, 13.225, 10.711], [1.911, 3.297, 7.692], [7.914, 9.666, 9.548], [1.129, 10.812, 0.354], [10.363, 12.656, 4.734], [4.565, 0.77, 5.681], [1.815, 2.854, 3.791], [12.752, 12.874, 0.611], [12.633, 3.675, 6.514], [6.8, 4.857, 8.859], [11.565, 10.125, 8.36], [1.278, 7.017, 10.702], [4.285, 4.781, 11.873], [2.585, 10.567, 10.924], [5.455, 12.146, 10.585], [11.008, 3.591, 1.935], [14.017, 12.315, 9.439], [2.458, 8.736, 2.713]], "Te": [[11.838, 9.315, 4.726], [2.582, 8.199, 6.935], [10.976, 10.711, 12.262], [0.162, 11.889, 3.475], [10.021, 3.668, 9.663], [5.931, 7.877, 6.569], [12.426, 5.461, 13.369], [7.342, 12.793, 7.019], [7.549, 6.032, 2.962], [3.046, 12.309, 7.141], [7.179, 2.544, 2.3], [4.411, 11.601, 4.007], [14.504, 5.67, 2.185], [3.404, 4.318, 2.312], [0.243, 2.129, 0.65], [8.828, 2.237, 5.684], [13.154, 5.917, 9.07], [7.774, 13.94, 13.953], [11.61, 1.514, 12.738], [6.72, 7.414, 13.997], [5.486, 10.818, 0.876], [0.892, 3.074, 10.944], [8.035, 6.223, 5.645], [1.119, 14.12, 12.716], [3.7, 0.301, 1.359], [5.75, 3.813, 0.173], [0.159, 0.435, 5.529], [7.881, 3.663, 12.799], [4.417, 1.226, 12.082]]}}, "structure_relaxed_by_dft": {"cubic_cell_side_angstrom": 14.554, "positions_angstrom": {"As": [[9.243, 7.383, 14.377], [9.771, 2.278, 0.642], [0.649, 9.352, 11.209], [10.174, 7.063, 10.513], [6.636, 9.968, 13.172], [2.526, 14.29, 8.8], [10.957, 0.941, 2.379], [1.776, 5.842, 5.26], [10.114, 9.008, 6.714], [12.567, 7.414, 11.016], [8.275, 1.011, 10.158], [9.082, 8.025, 2.219], [0.489, 7.27, 3.632], [1.949, 10.282, 4.334], [10.74, 5.915, 8.372], [11.378, 7.386, 2.92], [14.323, 11.936, 13.326], [4.0, 5.829, 4.08], [13.541, 12.552, 5.856], [4.891, 6.333, 8.461]], "Ge": [[3.029, 2.798, 5.915], [13.954, 3.277, 13.725], [7.403, 11.41, 2.286], [2.646, 13.715, 4.754], [3.777, 13.459, 13.505], [1.05, 8.841, 13.631], [6.585, 5.825, 11.33], [3.463, 6.971, 11.742], [7.068, 1.396, 12.282], [0.528, 11.393, 7.418], [8.871, 10.957, 5.74], [12.609, 0.38, 0.596], [10.117, 9.457, 10.037], [10.903, 2.47, 7.421], [7.604, 12.102, 9.511], [13.843, 7.353, 0.152], [14.472, 2.156, 7.686], [1.559, 12.797, 10.533], [6.363, 0.28, 1.355], [9.622, 14.249, 6.227], [9.018, 9.835, 13.864], [4.744, 14.457, 9.848]], "Se": [[3.173, 7.799, 13.958], [7.36, 9.964, 4.198], [13.771, 1.493, 9.873], [7.172, 13.581, 3.232], [5.042, 8.091, 10.345], [12.438, 8.894, 1.354], [0.381, 9.018, 7.604], [11.269, 0.13, 7.886], [4.834, 4.396, 5.861], [9.525, 11.24, 1.195], [6.45, 1.03, 8.588], [9.243, 13.333, 10.618], [2.02, 3.236, 8.066], [7.825, 9.766, 9.465], [1.218, 10.878, 0.352], [10.328, 12.55, 4.683], [4.322, 0.845, 5.601], [1.279, 3.312, 4.41], [12.466, 12.594, 0.134], [12.836, 3.594, 6.525], [6.87, 5.099, 8.912], [11.463, 10.335, 8.259], [1.396, 7.157, 10.578], [4.287, 4.793, 11.869], [2.661, 10.669, 10.879], [5.509, 12.312, 10.57], [11.329, 3.293, 2.147], [14.07, 12.335, 9.402], [2.286, 8.579, 2.668]], "Te": [[11.853, 9.276, 4.764], [2.652, 8.345, 6.566], [10.886, 10.693, 12.189], [14.34, 12.006, 3.469], [10.025, 3.649, 9.558], [5.822, 8.028, 6.619], [12.452, 5.82, 13.106], [7.389, 12.856, 6.967], [7.78, 5.921, 3.171], [3.059, 12.271, 7.218], [7.325, 2.554, 2.277], [4.18, 11.535, 3.882], [0.182, 5.514, 1.722], [3.521, 3.87, 2.33], [0.422, 1.198, 1.075], [9.012, 2.126, 5.594], [13.271, 5.888, 8.987], [7.824, 14.029, 13.884], [11.823, 1.718, 13.03], [6.595, 7.523, 14.186], [5.361, 10.938, 0.753], [0.714, 3.048, 11.313], [8.058, 6.439, 5.835], [1.08, 14.211, 12.795], [3.756, 0.323, 1.236], [5.714, 4.058, 0.54], [0.074, 0.409, 5.689], [8.041, 3.753, 12.672], [4.401, 1.309, 12.046]]}}, "run_times": ["melt and quench on a learned NEP in LAMMPS, and an anneal on PET-MAD-S 1.6, 6 runs (100 atoms): 904 to 1,008 s each on 4 vCPUs (AMD EPYC).", "r²SCAN+rVV10 relaxation in VASP, 6 runs (100 atoms): 544 to 1,327 s each on 16 vCPUs (AMD EPYC, Intel Xeon).", "r²SCAN response to a field in VASP, 3 runs (100 atoms): 1,402 to 1,960 s each on 16 vCPUs (AMD EPYC, Intel Xeon).", "r²SCAN+rVV10 force constants in VASP, 3 runs (100 atoms): 400 to 593 s each on 16 vCPUs (AMD EPYC, Intel Xeon).", "r²SCAN+rVV10 elastic constants in VASP, 6 runs (100 atoms): 663 to 1,192 s each on 16 vCPUs (AMD EPYC, Intel Xeon).", "HSE06 levels in VASP, 4 runs (100 atoms): 160 to 277 s each on 16 vCPUs (AMD EPYC, Intel Xeon).", "r²SCAN optical spectrum in VASP, 4 runs (100 atoms): 349 to 991 s each on 16 vCPUs (AMD EPYC, Intel Xeon).", "r²SCAN response to a field in VASP, with no result: 87 s on 16 vCPUs (AMD EPYC)."]}